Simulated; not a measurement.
{"formula": "La2MnAgAs2O2", "space_group": "P-4m2", "property": "lattice thermal conductivity", "of": {"temperature_K": 600}, "method": {"name": "the phonons' Boltzmann equation with three-phonon, four-phonon and isotope scattering but none by electrons or spins, and wave-like tunnelling between branches, on forces from r²SCAN", "program": "The DFT code, phono3py 4.13 and FourPhonon 1.3, with our own scripts for the force constants", "known_error": "In our test on six metals, against the lattice's part in published calculations that have the electrons' scattering, three came within 15% and three were about 2 to 4 times too high, and four carbides and nitrides that we checked for their high values were 4 to 9 times too high."}, "notes": ["The crystal is taken as perfectly ordered, and any mixing of its elements on one kind of site, as in a solid solution, would usually lower the conductivity, and greatly if their masses differ widely.", "The conductivity is a mean over directions, for the perfect lattice as it is at 0 K, whether or not that survives to this temperature.", "The force constants were fitted to the forces in 140 randomly displaced supercells, without the long-range forces of Born charges, which need a gap.", "The forces are those of the ferromagnetic state that was calculated, at 0 K. Heat that the spins carry is left out, and so is their scattering of phonons. That scattering would lower the lattice's part, above all where the spins are disordered.", "In r²SCAN the crystal has no gap, or one of under 0.1 eV. Heat that electrons carry, which is most of a good metal's, is left out, and so is their scattering of phonons. In our test, InAs, InSb and black phosphorus, whose calculated gaps are under 0.1 eV, came within 13% of their measured conductivities. Cu, TiC and θ-TaN came within 15% of the lattice's part in published calculations that have that scattering, but W was 4 times as high. Al was about 2 to 3.5 times as high as published even without it. TiN, HfN, TaC and NbC, which were checked for their high values, were 4 to 9 times as high as published lattice parts.", "The strongest bonds set the cubic forces' share, which says little of a loosely held atom.", "The carriers' medians are weighted by the heat that each mode carries, and that of the free path needn't be the product of the other two. These medians follow whichever modes still carry the heat, so more scattering can raise them.", "The carriers' speed along a direction is only its part that way, and the figures that name no direction are of the mean.", "Branches are counted from the lowest at each wavevector.", "The phonons' mesh has 1,183 wavevectors, and a listed mode's share of the heat is that of all its equivalent wavevectors together. The modes nearest Γ also stand for the longer waves that the mesh misses, so their shares, and those of the lowest frequencies, depend on the mesh.", "Tunnelling between branches is in the conductivity, and is left out of the shares of the heat and of the medians.", "The heat capacity and the diffusivity too are the vibrations' alone.", "The supercells' electrons are smeared by 0.2 eV, which weakens any anomaly that comes from the Fermi surface.", "Wavevectors q are in the reciprocal axes of the conventional cell.", "The remaining notes are on the crystal's structure and ground state.", "r²SCAN can give a metal moments that are too large, or that the real one lacks, and can choose the wrong order."], "caution": "Some of these results are doubtful; see the notes after them.", "structure": {"cell": {"a": 4.142, "c": 9.135}, "sites": [["La", "2g", 0, 0.5, 0.3696], ["Mn", "1a", 0, 0, 0], ["Ag", "1b", 0.5, 0.5, 0], ["As", "2g", 0, 0.5, 0.8268], ["O", "1c", 0.5, 0.5, 0.5], ["O", "1d", 0, 0, 0.5]], "relaxed_in": "r²SCAN", "starting_structure": "a calculated one from the Open Quantum Materials Database"}, "values": {"conductivity_W_per_m_K": 1.6, "conductivity_by_axis_W_per_m_K": {"a": 2.1, "b": 2.1, "c": 0.72}, "isotopically_pure_conductivity_W_per_m_K": 1.6, "conductivity_in_100_nm_grains_W_per_m_K": 1.4, "conductivity_by_axis_within_one_100_nm_grain_W_per_m_K": {"a": 1.8, "b": 1.8, "c": 0.45}, "frequency_below_which_heat_is_carried_in_100_nm_grains_cm-1": {"50%": 76, "90%": 376}, "percent_of_heat_by_the_lowest_three_branches_in_100_nm_grains": 43, "lattice_thermal_diffusivity_mm2_per_s": 0.79, "isochoric_heat_capacity_MJ_per_m3_K": 2.07, "heat_carriers": {"median_free_path_nm": 4.0, "median_speed_km_per_s": 2.3, "median_lifetime_ps": 2.7, "percent_of_heat_capacity_that_carries_half_the_heat": 3.3}, "heat_carriers_along_the_best_direction": {"median_speed_km_per_s": 1.8, "median_lifetime_ps": 2.2, "percent_of_heat_capacity_that_carries_half_the_heat": 3.0}, "heat_carriers_along_the_worst_direction": {"median_speed_km_per_s": 2.1, "median_lifetime_ps": 16, "percent_of_heat_capacity_that_carries_half_the_heat": 0.06}, "frequency_below_which_heat_is_carried_cm-1": {"50%": 60, "90%": 355}, "percent_of_heat_by_frequency_cm-1": {"0 to 50": 44, "50 to 100": 22, "100 to 150": 6, "150 to 200": 2, "200 to 250": 0, "250 to 300": 1, "300 to 350": 11, "350 to 400": 7, "400 to 450": 3, "over 450": 2}, "percent_of_heat_by_branch": {"1": 13, "2": 16, "3": 23, "4": 5, "5": 6, "6": 3, "7 to 24": 33}, "modes_that_carry_the_most_heat": [{"branch": 3, "at": "q = (1/13, 0, 0)", "equivalent_wavevectors": 4, "frequency_cm-1": 28, "speed_km_per_s": 4.2, "lifetime_ps": 26, "percent_of_heat": 5.7}, {"branch": 3, "at": "q = (0, 0, 1/7)", "equivalent_wavevectors": 2, "frequency_cm-1": 18, "speed_km_per_s": 3.5, "lifetime_ps": 81, "percent_of_heat": 4.5}, {"branch": 3, "at": "q = (1/13, 0, 1/7)", "equivalent_wavevectors": 8, "frequency_cm-1": 34, "speed_km_per_s": 3.9, "lifetime_ps": 11, "percent_of_heat": 3.1}, {"branch": 2, "at": "q = (1/13, 0, 0)", "equivalent_wavevectors": 4, "frequency_cm-1": 17, "speed_km_per_s": 2.7, "lifetime_ps": 32, "percent_of_heat": 2.8}, {"branch": 1, "at": "q = (1/13, 0, 1/7)", "equivalent_wavevectors": 8, "frequency_cm-1": 16, "speed_km_per_s": 1.9, "lifetime_ps": 37, "percent_of_heat": 2.6}, {"branch": 2, "at": "q = (1/13, 0, 1/7)", "equivalent_wavevectors": 8, "frequency_cm-1": 21, "speed_km_per_s": 2.5, "lifetime_ps": 15, "percent_of_heat": 1.9}, {"branch": 3, "at": "q = (1/13, 1/13, 1/7)", "equivalent_wavevectors": 8, "frequency_cm-1": 43, "speed_km_per_s": 3.8, "lifetime_ps": 7.0, "percent_of_heat": 1.7}, {"branch": 3, "at": "q = (1/13, 1/13, 0)", "equivalent_wavevectors": 4, "frequency_cm-1": 39, "speed_km_per_s": 4.0, "lifetime_ps": 10, "percent_of_heat": 1.6}], "heat_capacity_weighted_anharmonic_linewidth_percent_of_frequency": 7.1, "cubic_forces_at_classical_thermal_displacements_percent_of_harmonic": 26, "four_phonon_percent_of_heat_carrying_phonons_scattering": 14, "tunnelling_percent_of_conductivity": 9}, "ground_state": {"method": "r²SCAN", "program": "dft", "energy_above_hull_meV_per_atom": 36, "magnetic_order": "ferromagnetic"}, "notes_on_the_results": {"notes": ["The conductivity would be 16% higher without four-phonon scattering, and 2% lower in the relaxation-time approximation.", "Our own correction for the longest sound waves, which phono3py's mesh samples poorly, gives 10% of the conductivity.", "The grains' walls are taken to scatter every phonon. The conductivity in grains includes 0.15 W/(m K) of tunnelling, which was calculated again with the walls' scattering added to the modes' widths. The values by axis within one grain include tunnelling.", "Tunnelling isn't calculated again for the mean values without four-phonon scattering and with one isotope of each element, but is held at 0.15 W/(m K).", "By the fitted force constants, the lowest optical mode at Γ is 56 cm⁻¹, moving the atoms mostly perpendicular to c, with 44% of its kinetic energy on La, 31% on Ag and 15% on As; and the lowest mode of the waves that double the cell, at M, is 35 cm⁻¹, with 74% of its kinetic energy on Ag and 26% on As. Under 40 cm⁻¹ the fit can be off by tens of cm⁻¹, and can hide a weak instability. A mode can be low because its atoms are heavy, so these shares needn't show which atom is held most loosely.", "At 600 K its phonons are strongly damped. Heat then also shifts their frequencies, which is left out, and can change the value by a third or more.", "A separate calculation of its harmonic spectrum, by frozen waves, found no imaginary mode at its own wavevectors."]}, "run_times": {"this_property": ["Drawing of randomly displaced supercells: 1 s on 4 vCPUs (Intel Xeon).", "r²SCAN single point, 144 runs (spin-polarised): from 23 s (24 atoms, 36 k-points) to 2.4 min (40 atoms, 4×4×4 k-mesh) on 16 vCPUs (AMD EPYC), summing to 2.1 h.", "phono3py and FourPhonon, phonon Boltzmann transport with three-phonon scattering and randomly sampled four-phonon processes, after a fit of force constants to given forces (8 atoms, 1,183 three-phonon q-points): 2.3 min on 16 vCPUs (AMD EPYC).", "Together these used 34 vCPU-hours."]}}